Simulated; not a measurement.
{"material": "amorphous SiO₂/largely crystalline HfO₂ with an oxide layer of 75% Yb and 25% Ba", "family": "dipole layers between amorphous silica and largely crystalline hafnia", "design": {"dopant": "Ba", "codopant": "Yb", "share": 75}, "added_cations_1e14_per_cm2": {"Ba": 1.81, "Yb": 5.44}, "method": "Learned potentials made this structure. NEP89 quenched the two films, and PET-MAD relaxed them, and then, with every mass set to 25 u, melted the middle of the stack at 5000 K, held it at 3200 K for 4.5 ps, cooled it to 1400 K in 9 ps and then to 100 K, and relaxed it. r²SCAN in VASP at 420 eV (PAW, Γ point, dipole correction) then relaxed it for up to 12 steps, towards 0.12 eV/Å. Atoms tagged 0 stayed where the potentials put them, and those tagged 2 moved as one body. A threshold shift is the vacuum step of a blank, which is the same stack with a layer of HfO₂, less this stack's. The learned potential is poor for open 4f shells, so it melted Lu in place of Yb, and only the DFT relaxation tells the two apart. There Yb is trivalent, with its 4f electrons held in the core, so their levels are left out of the gap. Our DFT code has no PAW file of Eu, Gd or Yb with 4f in the core, so VASP calculated these cells. The undoped ones are our DFT code's.", "check_against_measurements": "This method missed its check: for six elements, differences between mean shifts were 0.32 V off, where 0.25 was allowed and predicting no change gives 0.44. That supports a large change's direction, and not its size. The other quantities are unchecked. No measured shift was compared for Ba. No measured shift was compared for Yb.", "limits": "There is no silicon channel, gate metal or fixed charge, and the layer was put at the interface by hand. The potentials have no explicit long-range electrostatics. PET-MAD's energies favour large dipoles more than r²SCAN's do, so it probably exaggerates differences between layers. The slab's free faces can set its gap. The melt's height is fixed by an assumed volume for each oxide, which the added thickness mostly repeats.", "note": "This is one small glass. Its step scatters from glass to glass by 0.6 to 1.2 V, depending on the layer, so only the mean of many is a prediction. A state's shares are of its weight inside VASP's PAW spheres, and another division would give other shares.", "zero_of_the_shifts": "The blank only adds HfO₂ to HfO₂, which should shift nothing, yet its vacuum step lies 0.26 ± 0.05 V from that of the stack with no layer, for an unknown cause. So the zero of these shifts is unsure by about that much, and those from the blank were mostly more negative than the measured ones.", "threshold_shift_of_all_cells_V": {"mean": -0.688, "standard_error": 0.084, "cells": 128, "mean_from_the_stack_with_no_layer": -0.423}, "r2SCAN": {"vacuum_step_hafnia_less_silica_eV": 0.131, "slab_gap_eV": 3.975, "highest_filled_state_shares": {"O": 0.95, "Si": 0.0, "Hf": 0.05, "Yb": 0.0, "Ba": 0.0}, "lowest_empty_state_shares": {"O": 0.44, "Si": 0.23, "Hf": 0.22, "Yb": 0.09, "Ba": 0.03}, "threshold_shift_V": -1.186, "largest_force_left_eV_per_angstrom": 0.167, "dopants": {"Ba": {"effective_coordination_number": 5.25, "oxygen_bond_angstrom": 2.74, "share_of_its_oxygens_on_Si": 0.92, "share_of_its_oxygens_on_Hf": 0.08}, "Yb": {"effective_coordination_number": 5.33, "oxygen_bond_angstrom": 2.19, "share_of_its_oxygens_on_Si": 0.44, "share_of_its_oxygens_on_Hf": 0.48}}, "Si_O_Si_bridges": 41, "oxygens_on_one_Si": 14, "O_O_bonds": 0}, "structure_from_the_learned_potentials": {"cell_angstrom": [10.5, 10.5, 29.0], "elements": "O Si O O O Si Si Si Si O O Si O O Si O O Si O O O Si O O O O O Si Si Si O O O O O Si O Si O Si O O O Si Si O O O Si Si O O Si O Si O O O O O O Si O O Si O O O O O O Si Hf O O Hf O Hf O Hf O O Hf O Hf O O O O O Hf Hf Hf O O Hf O O O Hf O Hf O Hf O O O O Hf Hf Hf Hf O Hf O O O Hf O O O O O Hf O Hf O O O O Hf O O O O Hf O O O O O Hf O O O O O O O Yb Ba O Yb Yb O O O Yb O O Yb Ba Yb", "tags": "0001011010000111101011011110001101000101110000011001111010000110010101112222112111222211111122212211222211112211122221122121221111122111212222111111111111111111111", "positions_angstrom": [[9.705, 2.914, 5.131], [5.353, 4.503, 6.541], [2.316, 9.972, 5.655], [5.966, 3.594, 10.504], [0.91, 6.389, 7.471], [9.772, 8.354, 14.387], [5.693, 8.872, 10.746], [0.956, 6.766, 5.872], [2.974, 7.387, 11.238], [6.154, 0.969, 7.737], [7.594, 1.298, 5.569], [10.492, 2.656, 8.281], [0.578, 3.699, 7.185], [6.93, 8.504, 9.769], [4.756, 2.516, 10.869], [1.835, 7.324, 9.937], [1.005, 10.164, 10.507], [9.18, 1.547, 5.907], [5.125, 10.153, 9.995], [6.654, 5.392, 6.162], [0.898, 4.137, 11.652], [1.011, 7.683, 16.825], [1.204, 1.643, 8.659], [0.861, 8.742, 18.141], [10.025, 7.254, 13.239], [5.134, 1.523, 12.06], [8.856, 3.776, 12.429], [7.882, 5.614, 7.168], [3.874, 9.891, 6.192], [2.011, 6.292, 8.657], [2.184, 8.339, 12.217], [6.608, 6.039, 10.015], [5.508, 2.968, 6.024], [2.998, 5.816, 11.691], [10.183, 0.298, 5.558], [0.75, 9.684, 6.121], [4.953, 0.424, 5.489], [7.729, 7.162, 9.45], [9.308, 1.839, 7.506], [2.346, 4.497, 10.999], [9.509, 0.376, 9.489], [3.355, 3.278, 11.289], [0.666, 5.363, 5.049], [6.073, 1.426, 6.171], [3.725, 6.947, 6.354], [9.153, 5.271, 6.323], [5.13, 4.514, 8.162], [2.132, 4.844, 9.398], [10.022, 3.295, 11.37], [10.303, 4.247, 5.864], [4.221, 5.457, 5.897], [9.902, 3.288, 9.709], [0.583, 0.176, 8.985], [9.311, 9.611, 11.86], [6.311, 4.602, 9.293], [3.804, 10.355, 7.756], [10.264, 1.701, 11.754], [2.442, 7.147, 5.418], [4.506, 8.368, 6.117], [0.769, 9.697, 7.754], [0.193, 8.203, 5.655], [10.205, 0.63, 15.117], [8.158, 8.588, 14.426], [7.91, 7.113, 7.818], [4.909, 0.551, 8.706], [4.462, 7.784, 10.783], [7.689, 4.542, 8.389], [4.354, 1.895, 9.415], [3.37, 6.848, 7.951], [6.259, 9.048, 12.221], [9.048, 6.993, 10.337], [9.945, 0.286, 11.059], [0.944, 6.52, 23.513], [0.936, 2.518, 21.945], [0.944, 5.043, 22.129], [4.442, 1.266, 23.525], [2.812, 0.155, 16.877], [2.841, 0.01, 18.855], [2.694, 5.369, 23.945], [1.08, 2.8, 19.71], [8.064, 9.0, 18.351], [9.664, 6.394, 19.785], [6.192, 3.929, 22.419], [6.194, 0.118, 23.951], [0.94, 1.263, 23.524], [7.94, 10.296, 22.13], [6.162, 9.981, 16.519], [9.716, 3.528, 20.279], [0.747, 6.311, 17.666], [2.757, 2.145, 18.539], [8.248, 3.259, 14.426], [4.472, 2.853, 19.534], [7.943, 6.519, 23.515], [4.439, 7.766, 21.937], [0.942, 10.298, 22.123], [6.345, 5.582, 17.414], [2.691, 2.56, 23.899], [7.937, 2.519, 21.939], [2.604, 9.032, 20.316], [0.948, 7.395, 19.804], [6.195, 7.809, 23.893], [7.942, 1.267, 23.523], [4.443, 10.294, 22.136], [2.692, 3.927, 22.423], [0.515, 3.45, 17.875], [9.858, 0.221, 16.652], [2.738, 3.759, 20.347], [4.891, 4.215, 17.822], [6.192, 9.181, 22.421], [9.691, 9.184, 22.409], [4.399, 7.643, 19.844], [7.984, 7.533, 19.766], [6.127, 6.558, 19.28], [4.443, 6.514, 23.52], [2.686, 7.812, 23.89], [9.685, 2.563, 23.901], [7.938, 7.769, 21.93], [5.541, 2.82, 16.284], [6.716, 4.408, 15.652], [9.693, 5.374, 23.943], [4.442, 5.043, 22.13], [2.75, 6.554, 19.683], [9.693, 7.814, 23.88], [9.678, 4.967, 17.464], [4.439, 2.515, 21.94], [2.691, 9.18, 22.415], [2.362, 7.832, 16.047], [3.775, 2.733, 15.558], [6.24, 8.914, 20.328], [4.377, 10.028, 14.274], [7.901, 2.855, 19.699], [9.694, 0.119, 23.941], [6.192, 5.367, 23.943], [9.737, 8.949, 20.274], [4.487, 0.821, 19.687], [9.76, 10.232, 18.633], [2.688, 0.117, 23.944], [6.179, 3.655, 20.335], [7.942, 5.046, 22.128], [0.944, 7.768, 21.926], [6.189, 2.56, 23.894], [9.69, 3.931, 22.424], [4.314, 8.992, 18.364], [0.999, 1.54, 14.882], [8.962, 1.428, 14.457], [0.84, 0.79, 19.372], [8.285, 0.976, 19.214], [6.036, 2.011, 18.099], [5.736, 7.152, 16.335], [4.139, 9.017, 16.12], [2.533, 0.5, 13.011], [7.964, 4.111, 18.169], [2.077, 2.21, 16.53], [0.133, 8.001, 11.39], [8.19, 6.53, 17.479], [6.554, 2.11, 14.641], [9.443, 4.273, 15.618], [7.489, 8.355, 16.403], [10.152, 7.814, 15.885], [0.076, 9.769, 14.244], [6.106, 0.26, 13.582], [7.425, 6.706, 12.73], [6.228, 10.411, 18.64]]}, "structure_after_r2SCAN": {"cell_angstrom": [10.5, 10.5, 29.0], "elements": "O Si O O O Si Si Si Si O O Si O O Si O O Si O O O Si O O O O O Si Si Si O O O O O Si O Si O Si O O O Si Si O O O Si Si O O Si O Si O O O O O O Si O O Si O O O O O O Si Hf O O Hf O Hf O Hf O O Hf O Hf O O O O O Hf Hf Hf O O Hf O O O Hf O Hf O Hf O O O O Hf Hf Hf Hf O Hf O O O Hf O O O O O Hf O Hf O O O O Hf O O O O Hf O O O O O Hf O O O O O O O Yb Ba O Yb Yb O O O Yb O O Yb Ba Yb", "tags": "0001011010000111101011011110001101000101110000011001111010000110010101112222112111222211111122212211222211112211122221122121221111122111212222111111111111111111111", "positions_angstrom": [[9.705, 2.914, 5.131], [5.353, 4.503, 6.541], [2.316, 9.972, 5.655], [6.025, 3.602, 10.499], [0.91, 6.389, 7.471], [9.825, 8.59, 14.19], [5.704, 8.875, 10.741], [0.956, 6.766, 5.872], [2.99, 7.384, 11.226], [6.154, 0.969, 7.737], [7.594, 1.298, 5.569], [10.492, 2.656, 8.281], [0.578, 3.699, 7.185], [6.912, 8.531, 9.71], [4.842, 2.502, 10.881], [1.838, 7.326, 9.92], [0.984, 10.176, 10.504], [9.18, 1.547, 5.907], [5.088, 10.138, 9.991], [6.654, 5.392, 6.162], [0.956, 4.094, 11.615], [1.105, 7.845, 16.545], [1.204, 1.643, 8.659], [1.065, 8.848, 17.9], [10.027, 7.37, 13.166], [5.259, 1.509, 12.036], [8.892, 3.892, 12.349], [7.882, 5.614, 7.168], [3.874, 9.891, 6.192], [2.011, 6.292, 8.657], [2.192, 8.349, 12.178], [6.618, 6.061, 10.008], [5.508, 2.968, 6.024], [3.012, 5.816, 11.671], [10.183, 0.298, 5.558], [0.75, 9.684, 6.121], [4.953, 0.424, 5.489], [7.73, 7.191, 9.446], [9.308, 1.839, 7.506], [2.401, 4.479, 10.982], [9.503, 0.394, 9.46], [3.437, 3.289, 11.268], [0.666, 5.363, 5.049], [6.073, 1.426, 6.171], [3.725, 6.947, 6.354], [9.153, 5.271, 6.323], [5.13, 4.514, 8.162], [2.161, 4.843, 9.382], [10.045, 3.334, 11.327], [10.303, 4.247, 5.864], [4.221, 5.457, 5.897], [9.915, 3.332, 9.671], [0.577, 0.18, 8.982], [9.259, 9.618, 11.797], [6.319, 4.618, 9.297], [3.804, 10.355, 7.756], [10.198, 1.736, 11.704], [2.442, 7.147, 5.418], [4.506, 8.368, 6.117], [0.769, 9.697, 7.754], [0.193, 8.203, 5.655], [10.442, 0.819, 14.91], [8.215, 8.886, 14.237], [7.91, 7.113, 7.818], [4.909, 0.551, 8.706], [4.474, 7.778, 10.759], [7.689, 4.542, 8.389], [4.397, 1.908, 9.411], [3.37, 6.848, 7.951], [6.309, 9.0, 12.199], [9.061, 7.025, 10.31], [9.913, 0.31, 11.042], [1.223, 6.606, 23.236], [1.215, 2.604, 21.668], [1.223, 5.129, 21.852], [4.721, 1.352, 23.248], [3.049, 0.232, 16.642], [3.091, 0.114, 18.608], [2.973, 5.456, 23.668], [1.355, 2.885, 19.478], [8.318, 9.141, 18.094], [9.958, 6.506, 19.517], [6.47, 4.015, 22.142], [6.473, 0.204, 23.675], [1.219, 1.349, 23.248], [8.219, 10.383, 21.854], [6.407, 10.038, 16.15], [9.99, 3.642, 20.009], [0.915, 6.426, 17.298], [2.998, 2.218, 18.307], [8.361, 3.368, 14.331], [4.721, 2.919, 19.284], [8.221, 6.605, 23.239], [4.718, 7.853, 21.661], [1.221, 10.384, 21.847], [6.574, 5.639, 17.27], [2.97, 2.646, 23.622], [8.216, 2.605, 21.662], [2.867, 9.134, 20.052], [1.216, 7.521, 19.56], [6.474, 7.895, 23.616], [8.22, 1.354, 23.246], [4.722, 10.38, 21.859], [2.971, 4.014, 22.146], [0.779, 3.557, 17.655], [10.268, 0.465, 16.486], [3.008, 3.848, 20.085], [5.097, 4.328, 17.625], [6.471, 9.267, 22.144], [9.97, 9.27, 22.132], [4.66, 7.758, 19.595], [8.258, 7.645, 19.496], [6.358, 6.66, 19.079], [4.722, 6.6, 23.243], [2.965, 7.898, 23.613], [9.963, 2.65, 23.624], [8.217, 7.855, 21.654], [5.652, 2.97, 16.04], [6.884, 4.533, 15.425], [9.972, 5.46, 23.666], [4.72, 5.129, 21.853], [3.007, 6.696, 19.356], [9.971, 7.9, 23.603], [9.921, 5.041, 17.316], [4.718, 2.601, 21.663], [2.97, 9.266, 22.138], [2.403, 8.025, 15.679], [3.903, 2.88, 15.305], [6.513, 9.027, 20.051], [4.56, 9.96, 14.11], [8.183, 2.946, 19.489], [9.972, 0.206, 23.664], [6.471, 5.454, 23.667], [9.993, 9.049, 20.012], [4.738, 0.896, 19.442], [10.012, 10.362, 18.407], [2.966, 0.203, 23.667], [6.439, 3.705, 20.068], [8.22, 5.132, 21.851], [1.223, 7.854, 21.65], [6.468, 2.646, 23.617], [9.969, 4.017, 22.147], [4.588, 9.104, 18.108], [1.225, 1.712, 14.582], [9.119, 1.562, 14.37], [1.085, 0.887, 19.15], [8.507, 1.098, 18.921], [6.161, 2.072, 17.77], [5.953, 7.188, 16.145], [4.291, 8.994, 15.924], [2.794, 0.505, 12.853], [8.169, 4.179, 17.943], [2.251, 2.295, 16.309], [0.155, 8.05, 11.318], [8.401, 6.621, 17.377], [6.703, 2.169, 14.518], [9.588, 4.399, 15.477], [7.723, 8.375, 16.229], [10.161, 8.098, 15.728], [0.206, 9.944, 14.016], [6.441, 0.105, 13.797], [7.437, 6.704, 12.77], [6.452, 10.515, 18.33]]}, "run_times": ["melt and quench of 2 cells with the learned potential PET-MAD, 64 runs (163 atoms): 3,443 to 9,035 s each on 4 vCPUs (AMD EPYC, Intel Xeon).", "r²SCAN relaxation in VASP, 128 runs (163 atoms): 1,469 to 5,126 s each on 16 vCPUs (AMD EPYC, Intel Xeon).", "HSE06 single point in VASP, 4 runs (163 atoms): 1,320 to 2,649 s each on 16 vCPUs (AMD EPYC, Intel Xeon)."]}